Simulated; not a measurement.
{"series": "dissociative adsorption, as the site's atoms change (reaction: SiH₂Cl₂(g) → SiHCl₂* + H*; crystal: Si₀.₅Ge₀.₅; face: (001)-2×1; cover of the other sites: none; site: the two atoms of one dimer; strain: that of growth on Si)", "what_changes": "the site's atoms", "about": "These values are gathered from the members' own records, and the series may have further members that aren't given here. A pair of members is compared in the methods that have both. The methods disagree on it if two put it in opposite orders, each by more than any stated margin, and it's otherwise too close to tell if one is within that margin. Signs are counted likewise. A percentage is null where the mean size is within the margin. Agreement between methods doesn't show that they're right.", "quantities": [{"quantity": "the barrier from the lowest earlier minimum on the surface to the saddle, in eV", "methods_and_checks": ["Plane-wave PAW DFT on slabs in the DFT code, with no zero-point terms. A learned potential proposed the structures, r²SCAN+rVV10 converged them, and any other method is a single point on those. This sort of step missed our check against measurements. Against 3 measured activation energies of hydrides' and HCl's sticking on Si(001) and Ge(001), with zero-point terms added and the lowest of our mechanisms for each, r²SCAN+rVV10 was off by 0.33 eV on average (98% of their mean size), and too low in each. On the same structures the error was 0.26 eV (77%) in HSE06-D3(BJ), 0.21 eV (62%) in rev-vdW-DF2, 0.19 eV (57%) in RPBE. An apparent activation energy of sticking is only a rough measure of the saddle's energy from the gas. RPBE has no dispersion term, so can put a state that dispersion binds, as it does a large adsorbed molecule, far too high. The methods' agreement is therefore also counted without it."], "members": [{"member": "at the two atoms of one dimer (bare Ge and bare Ge)", "note": "Its own record lists a doubt.", "r²SCAN+rVV10": 0.55, "HSE06-D3(BJ)": 0.6, "rev-vdW-DF2": 0.66, "RPBE": 0.72}, {"member": "at the two atoms of one dimer (bare Si and bare Ge)", "note": "Its value was withheld."}, {"member": "at the two atoms of one dimer (bare Si and bare Si)", "note": "Its own record lists a doubt.", "r²SCAN+rVV10": 0.26, "HSE06-D3(BJ)": 0.29, "rev-vdW-DF2": 0.35, "RPBE": 0.24}], "agreement": {"margin": 0.03, "all methods but RPBE": {"on_each_member's_sign": {"agree": 2, "disagree": 0}, "on_each_pair's_order": {"agree": 1, "disagree": 0}}, "all methods": {"on_each_member's_sign": {"agree": 2, "disagree": 0}, "on_each_pair's_order": {"agree": 1, "disagree": 0}}, "HSE06-D3(BJ) against r²SCAN+rVV10": {"on_each_member's_sign": {"agree": 2, "disagree": 0}, "on_each_pair's_order": {"agree": 1, "disagree": 0}, "mean_difference": 0.04, "mean_absolute_difference_as_percent_of_the_mean_size": 9.9, "mean_absolute_difference_in_changes_between_members_as_percent_of_their_mean_size": 6.9}, "rev-vdW-DF2 against r²SCAN+rVV10": {"on_each_member's_sign": {"agree": 2, "disagree": 0}, "on_each_pair's_order": {"agree": 1, "disagree": 0}, "mean_difference": 0.1, "mean_absolute_difference_as_percent_of_the_mean_size": 24.7, "mean_absolute_difference_in_changes_between_members_as_percent_of_their_mean_size": 6.9}, "RPBE against r²SCAN+rVV10": {"on_each_member's_sign": {"agree": 2, "disagree": 0}, "on_each_pair's_order": {"agree": 1, "disagree": 0}, "mean_difference": 0.075, "mean_absolute_difference_as_percent_of_the_mean_size": 23.5, "mean_absolute_difference_in_changes_between_members_as_percent_of_their_mean_size": 65.5}}}, {"quantity": "the largest rise on the whole way from the reactants to the products, any desorption included, in eV", "methods_and_checks": ["Plane-wave PAW DFT on slabs in the DFT code, with no zero-point terms. A learned potential proposed the structures, r²SCAN+rVV10 converged them, and any other method is a single point on those. This sort of step missed our check against measurements. Against 3 measured activation energies of hydrides' and HCl's sticking on Si(001) and Ge(001), with zero-point terms added and the lowest of our mechanisms for each, r²SCAN+rVV10 was off by 0.33 eV on average (98% of their mean size), and too low in each. On the same structures the error was 0.26 eV (77%) in HSE06-D3(BJ), 0.21 eV (62%) in rev-vdW-DF2, 0.19 eV (57%) in RPBE. An apparent activation energy of sticking is only a rough measure of the saddle's energy from the gas. RPBE has no dispersion term, so can put a state that dispersion binds, as it does a large adsorbed molecule, far too high. The methods' agreement is therefore also counted without it."], "members": [{"member": "at the two atoms of one dimer (bare Ge and bare Ge)", "note": "Its own record lists a doubt.", "r²SCAN+rVV10": 0.55, "HSE06-D3(BJ)": 0.6, "rev-vdW-DF2": 0.66, "RPBE": 0.86}, {"member": "at the two atoms of one dimer (bare Si and bare Ge)", "note": "Its value was withheld."}, {"member": "at the two atoms of one dimer (bare Si and bare Si)", "note": "Its own record lists a doubt.", "r²SCAN+rVV10": 0.26, "HSE06-D3(BJ)": 0.29, "rev-vdW-DF2": 0.35, "RPBE": 0.45}], "agreement": {"margin": 0.03, "all methods but RPBE": {"on_each_member's_sign": {"agree": 2, "disagree": 0}, "on_each_pair's_order": {"agree": 1, "disagree": 0}}, "all methods": {"on_each_member's_sign": {"agree": 2, "disagree": 0}, "on_each_pair's_order": {"agree": 1, "disagree": 0}}, "HSE06-D3(BJ) against r²SCAN+rVV10": {"on_each_member's_sign": {"agree": 2, "disagree": 0}, "on_each_pair's_order": {"agree": 1, "disagree": 0}, "mean_difference": 0.04, "mean_absolute_difference_as_percent_of_the_mean_size": 9.9, "mean_absolute_difference_in_changes_between_members_as_percent_of_their_mean_size": 6.9}, "rev-vdW-DF2 against r²SCAN+rVV10": {"on_each_member's_sign": {"agree": 2, "disagree": 0}, "on_each_pair's_order": {"agree": 1, "disagree": 0}, "mean_difference": 0.1, "mean_absolute_difference_as_percent_of_the_mean_size": 24.7, "mean_absolute_difference_in_changes_between_members_as_percent_of_their_mean_size": 6.9}, "RPBE against r²SCAN+rVV10": {"on_each_member's_sign": {"agree": 2, "disagree": 0}, "on_each_pair's_order": {"agree": 1, "disagree": 0}, "mean_difference": 0.25, "mean_absolute_difference_as_percent_of_the_mean_size": 61.7, "mean_absolute_difference_in_changes_between_members_as_percent_of_their_mean_size": 41.4}}}, {"quantity": "the saddle's energy from the gas, in eV", "methods_and_checks": ["Plane-wave PAW DFT on slabs in the DFT code, with no zero-point terms. A learned potential proposed the structures, r²SCAN+rVV10 converged them, and any other method is a single point on those. This sort of step missed our check against measurements. Against 3 measured activation energies of hydrides' and HCl's sticking on Si(001) and Ge(001), with zero-point terms added and the lowest of our mechanisms for each, r²SCAN+rVV10 was off by 0.33 eV on average (98% of their mean size), and too low in each. On the same structures the error was 0.26 eV (77%) in HSE06-D3(BJ), 0.21 eV (62%) in rev-vdW-DF2, 0.19 eV (57%) in RPBE. An apparent activation energy of sticking is only a rough measure of the saddle's energy from the gas. RPBE has no dispersion term, so can put a state that dispersion binds, as it does a large adsorbed molecule, far too high. The methods' agreement is therefore also counted without it."], "members": [{"member": "at the two atoms of one dimer (bare Ge and bare Ge)", "note": "Its own record lists a doubt.", "r²SCAN+rVV10": 0.14, "HSE06-D3(BJ)": 0.07, "rev-vdW-DF2": 0.31, "RPBE": 0.86}, {"member": "at the two atoms of one dimer (bare Si and bare Ge)", "note": "Its value was withheld."}, {"member": "at the two atoms of one dimer (bare Si and bare Si)", "note": "Its own record lists a doubt.", "r²SCAN+rVV10": -0.21, "HSE06-D3(BJ)": -0.34, "rev-vdW-DF2": -0.09, "RPBE": 0.45}], "agreement": {"margin": 0.03, "all methods but RPBE": {"on_each_member's_sign": {"agree": 2, "disagree": 0}, "on_each_pair's_order": {"agree": 1, "disagree": 0}}, "all methods": {"on_each_member's_sign": {"agree": 1, "disagree": 1}, "on_each_pair's_order": {"agree": 1, "disagree": 0}}, "HSE06-D3(BJ) against r²SCAN+rVV10": {"on_each_member's_sign": {"agree": 2, "disagree": 0}, "on_each_pair's_order": {"agree": 1, "disagree": 0}, "mean_difference": -0.1, "mean_absolute_difference_as_percent_of_the_mean_size": 57.1, "mean_absolute_difference_in_changes_between_members_as_percent_of_their_mean_size": 17.1}, "rev-vdW-DF2 against r²SCAN+rVV10": {"on_each_member's_sign": {"agree": 2, "disagree": 0}, "on_each_pair's_order": {"agree": 1, "disagree": 0}, "mean_difference": 0.145, "mean_absolute_difference_as_percent_of_the_mean_size": 82.9, "mean_absolute_difference_in_changes_between_members_as_percent_of_their_mean_size": 14.3}, "RPBE against r²SCAN+rVV10": {"on_each_member's_sign": {"agree": 1, "disagree": 1}, "on_each_pair's_order": {"agree": 1, "disagree": 0}, "mean_difference": 0.69, "mean_absolute_difference_as_percent_of_the_mean_size": 394.3, "mean_absolute_difference_in_changes_between_members_as_percent_of_their_mean_size": 17.1}}}, {"quantity": "the adsorption energy, in eV", "methods_and_checks": ["Plane-wave PAW DFT on slabs in the DFT code, with no zero-point terms. A learned potential proposed the structures, r²SCAN+rVV10 converged them, and any other method is a single point on those. This sort of step missed our check against measurements. Against 3 measured activation energies of hydrides' and HCl's sticking on Si(001) and Ge(001), with zero-point terms added and the lowest of our mechanisms for each, r²SCAN+rVV10 was off by 0.33 eV on average (98% of their mean size), and too low in each. On the same structures the error was 0.26 eV (77%) in HSE06-D3(BJ), 0.21 eV (62%) in rev-vdW-DF2, 0.19 eV (57%) in RPBE. An apparent activation energy of sticking is only a rough measure of the saddle's energy from the gas. RPBE has no dispersion term, so can put a state that dispersion binds, as it does a large adsorbed molecule, far too high. The methods' agreement is therefore also counted without it."], "members": [{"member": "at the two atoms of one dimer (bare Ge and bare Ge)", "note": "Its own record lists a doubt.", "r²SCAN+rVV10": -0.41, "HSE06-D3(BJ)": -0.53, "rev-vdW-DF2": -0.35, "RPBE": 0.14}, {"member": "at the two atoms of one dimer (bare Si and bare Ge)", "note": "Its own record lists a doubt. Its reaction energy is for the product in which SiHCl₂ goes to the Ge atom and H to the Si atom, and its other values are for a path on which SiHCl₂ goes to the Si atom and H to the Ge atom.", "r²SCAN+rVV10": -0.49, "HSE06-D3(BJ)": -0.65, "rev-vdW-DF2": -0.42, "RPBE": 0.25}, {"member": "at the two atoms of one dimer (bare Si and bare Si)", "note": "Its own record lists a doubt.", "r²SCAN+rVV10": -0.47, "HSE06-D3(BJ)": -0.63, "rev-vdW-DF2": -0.44, "RPBE": 0.21}], "agreement": {"margin": 0.03, "all methods but RPBE": {"on_each_member's_sign": {"agree": 3, "disagree": 0}, "on_each_pair's_order": {"agree": 2, "disagree": 0, "too_close_to_tell": 1}}, "all methods": {"on_each_member's_sign": {"agree": 0, "disagree": 3}, "on_each_pair's_order": {"agree": 0, "disagree": 2, "too_close_to_tell": 1}}, "HSE06-D3(BJ) against r²SCAN+rVV10": {"on_each_member's_sign": {"agree": 3, "disagree": 0}, "on_each_pair's_order": {"agree": 2, "disagree": 0, "too_close_to_tell": 1}, "mean_difference": -0.147, "mean_absolute_difference_as_percent_of_the_mean_size": 32.1, "mean_absolute_difference_in_changes_between_members_as_percent_of_their_mean_size": 50.0}, "rev-vdW-DF2 against r²SCAN+rVV10": {"on_each_member's_sign": {"agree": 3, "disagree": 0}, "on_each_pair's_order": {"agree": 2, "disagree": 0, "too_close_to_tell": 1}, "mean_difference": 0.0533, "mean_absolute_difference_as_percent_of_the_mean_size": 11.7, "mean_absolute_difference_in_changes_between_members_as_percent_of_their_mean_size": 50.0}, "RPBE against r²SCAN+rVV10": {"on_each_member's_sign": {"agree": 0, "disagree": 3}, "on_each_pair's_order": {"agree": 0, "disagree": 2, "too_close_to_tell": 1}, "mean_difference": 0.657, "mean_absolute_difference_as_percent_of_the_mean_size": 143.8, "mean_absolute_difference_in_changes_between_members_as_percent_of_their_mean_size": 237.5}}}, {"quantity": "the reaction energy, in eV", "methods_and_checks": ["Plane-wave PAW DFT on slabs in the DFT code, with no zero-point terms. A learned potential proposed the structures, r²SCAN+rVV10 converged them, and any other method is a single point on those. This sort of step missed our check against measurements. Against 3 measured activation energies of hydrides' and HCl's sticking on Si(001) and Ge(001), with zero-point terms added and the lowest of our mechanisms for each, r²SCAN+rVV10 was off by 0.33 eV on average (98% of their mean size), and too low in each. On the same structures the error was 0.26 eV (77%) in HSE06-D3(BJ), 0.21 eV (62%) in rev-vdW-DF2, 0.19 eV (57%) in RPBE. An apparent activation energy of sticking is only a rough measure of the saddle's energy from the gas. RPBE has no dispersion term, so can put a state that dispersion binds, as it does a large adsorbed molecule, far too high. The methods' agreement is therefore also counted without it."], "members": [{"member": "at the two atoms of one dimer (bare Ge and bare Ge)", "note": "Its own record lists a doubt. In RPBE another of its products lies lower.", "r²SCAN+rVV10": -1.75, "HSE06-D3(BJ)": -1.92, "rev-vdW-DF2": -1.41, "RPBE": -0.7}, {"member": "at the two atoms of one dimer (bare Si and bare Ge)", "note": "Its own record lists a doubt. Its reaction energy is for the product in which SiHCl₂ goes to the Ge atom and H to the Si atom, and its other values are for a path on which SiHCl₂ goes to the Si atom and H to the Ge atom.", "r²SCAN+rVV10": -2.02, "HSE06-D3(BJ)": -2.16, "rev-vdW-DF2": -1.69, "RPBE": -1.04}, {"member": "at the two atoms of one dimer (bare Si and bare Si)", "note": "Its own record lists a doubt. In RPBE another of its products lies lower.", "r²SCAN+rVV10": -2.41, "HSE06-D3(BJ)": -2.56, "rev-vdW-DF2": -2.15, "RPBE": -1.45}], "agreement": {"margin": 0.03, "all methods but RPBE": {"on_each_member's_sign": {"agree": 3, "disagree": 0}, "on_each_pair's_order": {"agree": 3, "disagree": 0}}, "all methods": {"on_each_member's_sign": {"agree": 3, "disagree": 0}, "on_each_pair's_order": {"agree": 3, "disagree": 0}}, "HSE06-D3(BJ) against r²SCAN+rVV10": {"on_each_member's_sign": {"agree": 3, "disagree": 0}, "on_each_pair's_order": {"agree": 3, "disagree": 0}, "mean_difference": -0.153, "mean_absolute_difference_as_percent_of_the_mean_size": 7.4, "mean_absolute_difference_in_changes_between_members_as_percent_of_their_mean_size": 4.5}, "rev-vdW-DF2 against r²SCAN+rVV10": {"on_each_member's_sign": {"agree": 3, "disagree": 0}, "on_each_pair's_order": {"agree": 3, "disagree": 0}, "mean_difference": 0.31, "mean_absolute_difference_as_percent_of_the_mean_size": 15.0, "mean_absolute_difference_in_changes_between_members_as_percent_of_their_mean_size": 12.1}, "RPBE against r²SCAN+rVV10": {"on_each_member's_sign": {"agree": 3, "disagree": 0}, "on_each_pair's_order": {"agree": 3, "disagree": 0}, "mean_difference": 0.997, "mean_absolute_difference_as_percent_of_the_mean_size": 48.4, "mean_absolute_difference_in_changes_between_members_as_percent_of_their_mean_size": 13.6}}}]}